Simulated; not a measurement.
{"formula": "LaSb", "space_group": "Fm-3m", "property": "surface energy and work function", "of": {"face": "(1 1 0)", "termination": "LaSb, with LaSb at 2.31 Å beneath it as cut"}, "method": {"name": "r²SCAN+rVV10 on a slab", "program": "dft", "known_error": "In our r²SCAN tests, work functions were 0.2 eV too low on average and up to 0.7 (37 faces of 16 crystals), and five elements' mean surface energies within 21% of measurement; compounds' are untested."}, "notes": ["The surface stress is rough: in our test on one face of a metal, it went from 0.8 to 1.9 N/m with the mesh and the thickness.", "The cut breaks 13.3 La–Sb (3.27 Å) bonds per nm², for the two new faces together.", "The slab is bare and stoichiometric. A learned potential (PET-OMat) chose its cut and starting positions, from which r²SCAN+rVV10 relaxed it. A reconstruction may have been missed, and no other thickness was tried.", "The values leave out spin–orbit coupling."], "values": {"surface_energy_J_per_m2": 1.18, "work_function_eV": 3.65, "tensile_surface_stress_averaged_over_directions_N_per_m": 0.8, "outer_atoms_move_out_from_slab_middle_A": {"La": -0.17, "Sb": 0.04}}, "structure": {"cell": {"a": 6.532}, "sites": [["La", "4a", 0, 0, 0], ["Sb", "4b", 0.5, 0.5, 0.5]], "relaxed_in": "r²SCAN+rVV10", "starting_structure": "a measured one from the Crystallography Open Database", "slab": {"atoms": 14, "thickness_A": 16.2, "surface_cell": {"a": 4.62, "b": 6.53, "gamma": 90.0}}}, "ground_state": {"method": "r²SCAN+rVV10", "program": "dft", "energy_above_hull_meV_per_atom": 0, "magnetic_order": "none"}, "notes_on_the_results": {"notes": ["Another cut of this face gives 0.99 J/m².", "The remaining notes are on the crystal's structure and ground state.", "Spin–orbit coupling takes the ground state's density of states at the Fermi level from 0.07 to 0.10 per eV per atom."]}, "run_times": {"this_property": ["The learned potential PET-OMat, first guess at the structure, which DFT may not use (2 atoms): 10 s on 4 vCPUs (AMD EPYC).", "The learned potential PET-OMat, screening and relaxations of candidate slabs, 3 runs (at most 112 atoms): from 17 s (1 face) to 32 s (8 faces) on 16 vCPUs, summing to 69 s.", "r²SCAN+rVV10 relaxation in a fixed cell, 5 runs (cell with vacuum): from 12 s (10 atoms, 64 k-points, 4 steps) to 40 s (28 atoms, 24 k-points, 4 steps) on 16 vCPUs (AMD EPYC), summing to 2.0 min.", "r²SCAN+rVV10 single point, 5 runs: from 23 s (2 atoms, 2,880 k-points) to 57 s (4 atoms, 1,566 k-points) on 4 vCPUs (AMD EPYC), summing to 3.4 min.", "r²SCAN+rVV10 single point, 4 runs (cell with vacuum): from 24 s (16 atoms, 84 k-points) to 51 s (28 atoms, 54 k-points) on 16 vCPUs (AMD EPYC), summing to 2.1 min.", "r²SCAN+rVV10 single point with band energies, 2 runs (cell with vacuum): 41 s (16 atoms, 84 k-points, bands at 22 k-points) and 71 s (28 atoms, 54 k-points, bands at 14 k-points) on 16 vCPUs (AMD EPYC).", "Together these used 2.1 vCPU-hours.", "These runs were for 5 cuts of its faces together."]}}